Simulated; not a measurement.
{"formula": "CrHf3Te8", "space_group": "R-3m", "property": "electric field gradients and quadrupole couplings", "method": {"name": "r²SCAN+rVV10", "program": "dft", "known_error": "In our tests on 74 crystals, none a known magnet or with a U, 83 quadrupole couplings lay typically 10% from the measured ones, but small ones can be far off, and in four salts with nearly degenerate d orbitals Fe's Mössbauer splittings were mostly 1.6 to 3 times too large."}, "notes": ["The gradients are for atoms at rest. Vzz is the tensor's principal value of largest size. A coupling is the size of eQVzz/h, for the isotope's tabulated quadrupole moment Q (Stone, IAEA, INDC(NDS)-0833, 2021). A site's number counts its element's sites in the structure's order.", "Spin–orbit coupling is left out, which can move the gradients at and beside Hf and Te. In our tests it moved some heavy elements' by next to nothing, and Bi's in Bi₂Se₃ by over half.", "The gradients are those of the magnetic state, whose order, uneven filling of the orbitals or slight distortion can give a site a gradient or an asymmetry that the structure's symmetry forbids. Where it makes a site's atoms differ, the largest is given. An NQR line leaves out the hyperfine field of that order, which would split it.", "The remaining notes are on the crystal's structure and ground state.", "r²SCAN+rVV10 can give a metal moments that are too large, or that the real one lacks, and can choose the wrong order."], "caution": "Some of these results are doubtful; see the notes after them.", "values": {"sites": {"Cr": {"Vzz_1e21_V_per_m2": -2.0, "asymmetry": 0.01, "Vzz_axis": "along c", "isotope": "53Cr", "quadrupole_coupling_size_MHz": 7.25, "highest_NQR_line_MHz": 3.63}, "Hf": {"Vzz_1e21_V_per_m2": -9.82, "asymmetry": 0.37, "isotope": "177Hf", "quadrupole_coupling_size_MHz": 800, "highest_NQR_line_MHz": 169}, "Te1": {"Vzz_1e21_V_per_m2": -6.48, "asymmetry": 0.01}, "Te2": {"Vzz_1e21_V_per_m2": 13.7, "asymmetry": 0.6}}}, "structure": {"cell": {"a": 7.819, "c": 20.729}, "sites": [["Cr", "3a", 0, 0, 0], ["Hf", "9e", 0.5, 0, 0], ["Te", "6c", 0, 0, 0.2476], ["Te", "18h", 0.1614, 0.8386, 0.0829]], "relaxed_in": "r²SCAN+rVV10", "starting_structure": "a calculated one from the Alexandria database"}, "ground_state": {"method": "r²SCAN+rVV10", "program": "dft", "energy_above_hull_meV_per_atom": 26, "magnetic_order": "antiferromagnetic"}, "notes_on_the_results": {"notes": ["By Löwdin's projections, Cr's d orbitals hold 4.87 electrons, and dxy + dx²−y² − (dxz + dyz)/2 − dz² is −0.01, with z along the axis of Vzz. These counts move charge from anions to cations, so they compare only between sites with like neighbours, and to about 0.03 electron. A positive imbalance makes Vzz more positive, but uneven p orbitals, which aren't counted, often outweigh it.", "At Hf, Te1 and Te2, a coarser mesh of k-points may change the gradient by up to a quarter, or by 0.04 × 10²¹ V/m² where it is small.", "The remaining notes are on the crystal's structure and ground state.", "The crystal's relaxation began in space group C2/m with 12 atoms in the primitive cell, and ended within 0.03 Å of the higher symmetry of space group R-3m."]}, "run_times": {"this_property": ["r²SCAN+rVV10 single point with electric field gradients, 2 runs (24 atoms, spin-polarised): 2.7 min (140 k-points) and 6.7 min (280 k-points) on 16 vCPUs (Intel Xeon).", "r²SCAN+rVV10 single point (24 atoms, 144 k-points, spin-polarised): 4.2 min on 16 vCPUs (Intel Xeon).", "Together these used 3.6 vCPU-hours."]}}